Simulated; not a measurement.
{"formula": "TaIr", "space_group": "P2_1/m", "property": "electric field gradients and quadrupole couplings", "method": {"name": "r²SCAN", "program": "dft", "known_error": "These runs use's own PAW data, which differ from the ground state's."}, "notes": ["The gradients are for atoms at rest. Vzz is the tensor's principal value of largest size. A coupling is the size of eQVzz/h, for the isotope's tabulated quadrupole moment Q (Stone, IAEA, INDC(NDS)-0833, 2021).", "Spin–orbit coupling is left out, which can move the gradients at and beside Ta and Ir. In our tests it moved some heavy elements' by next to nothing, and Bi's in Bi₂Se₃ by over half."], "caution": "Some of these results are doubtful; see the notes after them.", "structure": {"cell": {"a": 2.847, "b": 4.61, "c": 4.93, "beta": 96.67}, "sites": [["Ta", "2e", 0.0881, 0.25, 0.3098], ["Ir", "2e", 0.4697, 0.25, 0.8183]], "relaxed_in": "r²SCAN", "starting_structure": "a calculated one from the Alexandria database"}, "values": {"sites": {"Ta": {"Vzz_1e21_V_per_m2": 5.48, "asymmetry": 0.95, "isotope": "181Ta", "quadrupole_coupling_size_MHz": 420, "highest_NQR_line_MHz": 81.2}, "Ir": {"Vzz_1e21_V_per_m2": 5.64, "asymmetry": 0.14, "Vzz_axis": "towards a neighbouring Ta", "isotope": "191Ir", "quadrupole_coupling_size_MHz": 111, "highest_NQR_line_MHz": 55.8}}}, "ground_state": {"method": "r²SCAN", "program": "dft", "energy_above_hull_meV_per_atom": 1, "magnetic_order": "none"}, "notes_on_the_results": {"notes": ["By Löwdin's projections in the DFT code, Ir's d orbitals hold 7.90 electrons, and dxy + dx²−y² − (dxz + dyz)/2 − dz² is −0.01, with z along the axis of Vzz. These counts move charge from anions to cations, so they compare only between sites with like neighbours, and to about 0.03 electron. A positive imbalance makes Vzz more positive, but uneven p orbitals, which aren't counted, often outweigh it.", "The gradient at Ir is less sure than the known error says.", "At Ta, a coarser mesh of k-points may change the gradient by up to a quarter, or by 0.04 × 10²¹ V/m² where it is small.", "Where the asymmetry is near 1, Vzz's sign and axis say little."]}, "run_times": {"this_property": ["r²SCAN single point with electric field gradients (4 atoms, 14,976 k-points): 2.5 min on 16 vCPUs (Intel Xeon).", "r²SCAN single point with electric field gradients on a coarser k-mesh as a check (4 atoms, 6,292 k-points): 2.0 min on 4 vCPUs (Intel Xeon).", "r²SCAN single point (4 atoms, 3,360 k-points): 10 s on 16 vCPUs (AMD EPYC).", "Together these used 50 vCPU-minutes."]}}